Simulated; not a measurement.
{"series": "Wet etching by H₃PO₄, with 3 further water molecules: M(NH₂)₃–NHM(NH₂)₃", "what_changes": "the element M", "about": "These values are gathered from the members' own records, and the series may have further members that aren't given here. A pair of members is compared in the methods that have both. The methods disagree on it if two put it in opposite orders, each by more than any stated margin, and it's otherwise too close to tell if one is within that margin. Signs are counted likewise. A percentage is null where the mean size is within the margin. Agreement between methods doesn't show that they're right.", "quantities": [{"quantity": "the free-energy barrier at 25 °C, in kJ/mol, as the largest rise from the separate reactants, their complex or an intermediate", "methods_and_checks": ["Each cluster is a free molecule, whose name gives the bond that breaks after a dash, or as atoms 1 and 2 of its SMILES, and one step's rate isn't a film's etch rate. The functionals' values are def2-TZVPD single points by PySCF 2.15.1, in SMD water unless another continuum is named, on B3LYP-D4's structures, which a learned potential proposed, and with B3LYP-D4's vibrations. Any CCSD(T) is Psi4 1.11's DLPNO, with MP2's correction to the basis limit and ωB97M-V's solvation. The separate reactants are the cluster alone, and the etchant with its waters, each at 1 mol/L but for water, which is pure. Every method's barrier is along the path whose top is the lowest found by ωB97M-V, though it may start from a minimum beside that path, and every method's highest free energy is on that same path, which needn't be the lowest by the other methods. These calculations missed their check against measurements. ωB97M-V's barriers are 13 kJ/mol (17%) off on average for molecules in water, and order 49 of 53 clearly different pairs rightly, but its differences are about as far off as the measured ones are large. Against films' etch rates it's 27 kJ/mol (30%) off for Si, Ge and their compounds, and 44 (54%) too low for metals' oxides. It orders only 24 of 35 clear pairs of films rightly, and wrongly makes nitride faster than silica in dilute HF, and Ge slower than Si in H₂O₂.", {"for": ["Ti(NH₂)₃–NHTi(NH₂)₃", "Hf(NH₂)₃–NHHf(NH₂)₃"], "about": "A metal starts with at most four neighbours here, fewer than it has in many solids, and so may react far more easily than its film. Its levels include its uptake of water, which is taken to be fast, so they aren't like for like with a nonmetal's. It can take up only the case's own few waters, which it shares with any second metal, so it may still have too few."}]}, {"quantity": "the path's highest free energy above the separate reactants at 25 °C, in kJ/mol", "methods_and_checks": ["Each cluster is a free molecule, whose name gives the bond that breaks after a dash, or as atoms 1 and 2 of its SMILES, and one step's rate isn't a film's etch rate. The functionals' values are def2-TZVPD single points by PySCF 2.15.1, in SMD water unless another continuum is named, on B3LYP-D4's structures, which a learned potential proposed, and with B3LYP-D4's vibrations. Any CCSD(T) is Psi4 1.11's DLPNO, with MP2's correction to the basis limit and ωB97M-V's solvation. The separate reactants are the cluster alone, and the etchant with its waters, each at 1 mol/L but for water, which is pure. Every method's barrier is along the path whose top is the lowest found by ωB97M-V, though it may start from a minimum beside that path, and every method's highest free energy is on that same path, which needn't be the lowest by the other methods. These calculations missed their check against measurements. ωB97M-V's barriers are 13 kJ/mol (17%) off on average for molecules in water, and order 49 of 53 clearly different pairs rightly, but its differences are about as far off as the measured ones are large. Against films' etch rates it's 27 kJ/mol (30%) off for Si, Ge and their compounds, and 44 (54%) too low for metals' oxides. It orders only 24 of 35 clear pairs of films rightly, and wrongly makes nitride faster than silica in dilute HF, and Ge slower than Si in H₂O₂.", {"for": ["Ti(NH₂)₃–NHTi(NH₂)₃", "Hf(NH₂)₃–NHHf(NH₂)₃"], "about": "A metal starts with at most four neighbours here, fewer than it has in many solids, and so may react far more easily than its film. Its levels include its uptake of water, which is taken to be fast, so they aren't like for like with a nonmetal's. It can take up only the case's own few waters, which it shares with any second metal, so it may still have too few."}], "members": [{"member": "Si(NH₂)₃–NHSi(NH₂)₃", "ωB97M-V": -2.0, "PBE0-D3(BJ)": -12.5, "r²SCAN-D4": -12.5, "LC-ωPBE-D3(BJ)": -11.9, "ωB97M-V in C-PCM": 14.7}, {"member": "Ti(NH₂)₃–NHTi(NH₂)₃", "ωB97M-V": -447.8, "PBE0-D3(BJ)": -433.7, "r²SCAN-D4": -440.7, "LC-ωPBE-D3(BJ)": -492.5, "ωB97M-V in C-PCM": -413.3}, {"member": "Hf(NH₂)₃–NHHf(NH₂)₃", "ωB97M-V": -441.8, "PBE0-D3(BJ)": -434.0, "r²SCAN-D4": -450.4, "LC-ωPBE-D3(BJ)": -469.4, "ωB97M-V in C-PCM": -415.0}], "agreement": {"margin": 4.0, "all methods": {"on_each_member's_sign": {"agree": 2, "disagree": 1}, "on_each_pair's_order": {"agree": 2, "disagree": 1}}, "PBE0-D3(BJ) against ωB97M-V": {"on_each_member's_sign": {"agree": 2, "disagree": 0, "too_close_to_tell": 1}, "on_each_pair's_order": {"agree": 2, "disagree": 0, "too_close_to_tell": 1}, "mean_difference": 3.8, "mean_absolute_difference_as_percent_of_the_mean_size": 3.6, "mean_absolute_difference_in_changes_between_members_as_percent_of_their_mean_size": 5.5}, "r²SCAN-D4 against ωB97M-V": {"on_each_member's_sign": {"agree": 2, "disagree": 0, "too_close_to_tell": 1}, "on_each_pair's_order": {"agree": 2, "disagree": 1}, "mean_difference": -4.0, "mean_absolute_difference_as_percent_of_the_mean_size": 2.9, "mean_absolute_difference_in_changes_between_members_as_percent_of_their_mean_size": 3.9}, "LC-ωPBE-D3(BJ) against ωB97M-V": {"on_each_member's_sign": {"agree": 2, "disagree": 0, "too_close_to_tell": 1}, "on_each_pair's_order": {"agree": 3, "disagree": 0}, "mean_difference": -27.4, "mean_absolute_difference_as_percent_of_the_mean_size": 9.2, "mean_absolute_difference_in_changes_between_members_as_percent_of_their_mean_size": 7.8}, "ωB97M-V in C-PCM against ωB97M-V": {"on_each_member's_sign": {"agree": 2, "disagree": 0, "too_close_to_tell": 1}, "on_each_pair's_order": {"agree": 2, "disagree": 0, "too_close_to_tell": 1}, "mean_difference": 26.0, "mean_absolute_difference_as_percent_of_the_mean_size": 8.7, "mean_absolute_difference_in_changes_between_members_as_percent_of_their_mean_size": 4.0}}}, {"quantity": "the free energy of the whole reaction with the neutral reagent, between separate molecules with no explicit water at 25 °C, in kJ/mol", "methods_and_checks": ["Each cluster is a free molecule, whose name gives the bond that breaks after a dash, or as atoms 1 and 2 of its SMILES, and one step's rate isn't a film's etch rate. The functionals' values are def2-TZVPD single points by PySCF 2.15.1, in SMD water unless another continuum is named, on B3LYP-D4's structures, which a learned potential proposed, and with B3LYP-D4's vibrations. Any CCSD(T) is Psi4 1.11's DLPNO, with MP2's correction to the basis limit and ωB97M-V's solvation. The separate reactants are the cluster alone, and the etchant with its waters, each at 1 mol/L but for water, which is pure.", "Against eight measured equilibria, ωB97M-V's net reactions are 28 kJ/mol (109%) too favourable for the four in which HF replaces a borate's OH, and 6 (47%) off on average for the rest."], "members": [{"member": "Si(NH₂)₃–NHSi(NH₂)₃", "note": "The form of N[Si](N)(N)OP(=O)(O)O that is used has NH₃(Si) and O(P) in place of the named form's NH₂(Si) and OH(P), since none was found that is clearly lower by ωB97M-V.", "ωB97M-V": -78.3, "PBE0-D3(BJ)": -80.1, "r²SCAN-D4": -83.8, "LC-ωPBE-D3(BJ)": -81.9, "CCSD(T)": -77.9, "ωB97M-V in C-PCM": -69.6}, {"member": "Ti(NH₂)₃–NHTi(NH₂)₃", "note": "The form of [NH2][Ti]([NH2])([NH2])[NH][Ti]([NH2])([NH2])[NH2] that is used has N(Ti)(Ti) and NH₃(Ti) in place of the named form's NH(Ti)(Ti) and NH₂(Ti), since none was found that is clearly lower by ωB97M-V. The form of [NH2][Ti]([NH2])([NH2])[O]P(=O)(O)O that is used has NH₃(Ti) and O(P) in place of the named form's NH₂(Ti) and OH(P), since none was found that is clearly lower by ωB97M-V.", "ωB97M-V": -118.3, "PBE0-D3(BJ)": -115.8, "r²SCAN-D4": -115.4, "LC-ωPBE-D3(BJ)": -129.3, "CCSD(T)": -83.1, "ωB97M-V in C-PCM": -98.9}, {"member": "Hf(NH₂)₃–NHHf(NH₂)₃", "note": "The form of [NH2][Hf]([NH2])([NH2])[O]P(=O)(O)O that is used has NH₃(Hf) and O(P) in place of the named form's NH₂(Hf) and OH(P), since none was found that is clearly lower by ωB97M-V.", "ωB97M-V": -143.4, "PBE0-D3(BJ)": -143.9, "r²SCAN-D4": -144.6, "LC-ωPBE-D3(BJ)": -153.5, "CCSD(T)": -140.3, "ωB97M-V in C-PCM": -105.2}], "agreement": {"margin": 4.0, "all methods": {"on_each_member's_sign": {"agree": 3, "disagree": 0}, "on_each_pair's_order": {"agree": 3, "disagree": 0}}, "PBE0-D3(BJ) against ωB97M-V": {"on_each_member's_sign": {"agree": 3, "disagree": 0}, "on_each_pair's_order": {"agree": 3, "disagree": 0}, "mean_difference": 0.0667, "mean_absolute_difference_as_percent_of_the_mean_size": 1.4, "mean_absolute_difference_in_changes_between_members_as_percent_of_their_mean_size": 6.6}, "r²SCAN-D4 against ωB97M-V": {"on_each_member's_sign": {"agree": 3, "disagree": 0}, "on_each_pair's_order": {"agree": 3, "disagree": 0}, "mean_difference": -1.27, "mean_absolute_difference_as_percent_of_the_mean_size": 2.8, "mean_absolute_difference_in_changes_between_members_as_percent_of_their_mean_size": 12.9}, "LC-ωPBE-D3(BJ) against ωB97M-V": {"on_each_member's_sign": {"agree": 3, "disagree": 0}, "on_each_pair's_order": {"agree": 3, "disagree": 0}, "mean_difference": -8.23, "mean_absolute_difference_as_percent_of_the_mean_size": 7.3, "mean_absolute_difference_in_changes_between_members_as_percent_of_their_mean_size": 11.4}, "CCSD(T) against ωB97M-V": {"on_each_member's_sign": {"agree": 3, "disagree": 0}, "on_each_pair's_order": {"agree": 3, "disagree": 0}, "mean_difference": 12.9, "mean_absolute_difference_as_percent_of_the_mean_size": 11.4, "mean_absolute_difference_in_changes_between_members_as_percent_of_their_mean_size": 53.5}, "ωB97M-V in C-PCM against ωB97M-V": {"on_each_member's_sign": {"agree": 3, "disagree": 0}, "on_each_pair's_order": {"agree": 3, "disagree": 0}, "mean_difference": 22.1, "mean_absolute_difference_as_percent_of_the_mean_size": 19.5, "mean_absolute_difference_in_changes_between_members_as_percent_of_their_mean_size": 45.3}}}]}